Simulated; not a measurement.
{"formula": "Y3CoSn2", "space_group": "Pnma", "property": "orbital make-up of the electronic states", "method": {"name": "r²SCAN, with Löwdin's projections of the states", "program": "our DFT code", "known_error": "In our tests on 61 crystals, our DFT code and VASP agreed within 0.05 eV on a centre and 1 point on a share nine times in ten, but another choice of orbitals often changes a share by 10 to 60% of itself, and typically moves a centre by 0.1 eV, or by 0.3 for an early metal's d and 0.7 for a metal's p."}, "notes": ["Our DFT code projects the states on free atoms' orbitals, made orthogonal by Löwdin's method, and our own script averages over energy, so counts and shares are approximate.", "A shell's centre is the mean energy of the middle 80% of its filled states, over all its element's atoms, and its marks are the means around their 10% and 90% points. Its count includes its share of the bonds, so a formally empty shell has one too.", "Energies are from the Fermi level, and states are counted down to −12 eV, or −17 for Y 4d, Sn 5s and Sn 5p. A shell may have gaps between its marks, so its centre is a mean and needn't be a level. Weight in a distant band can pull a mark far out, and the centre too.", "Densities of states are of both spins, and are converged to about 5%, except beside narrow peaks and in dips. Those at the Fermi level are averaged over about 0.1 eV, so beside a steep edge they take in its tail.", "The rest of the states lies in shells that aren't named, such as most elements' outer s, or in no orbital, as between the atoms. Most metals' empty p shells aren't projected on, so their neighbours' counts and shares take in part of that weight.", "The d shell of Y is wide enough to take in part of the neighbours' states, so its weight in the filled states and at the Fermi level can be too high.", "These states are calculated without spin–orbit coupling, which would split Sn 5p.", "The remaining notes are on the crystal's structure and ground state.", "r²SCAN puts the magnetic metals Cr, Fe and Co too low in energy beside many of their compounds, so one that has been made can seem unstable, most of all where that element is among its competing phases.", "r²SCAN can give a metal moments that are too large, or that the real one lacks, and can choose the wrong order."], "structure": {"cell": {"a": 12.101, "b": 4.422, "c": 11.447}, "sites": [["Y", "4c", 0.0516, 0.25, 0.1339], ["Y", "4c", 0.2334, 0.25, 0.7974], ["Y", "4c", 0.373, 0.25, 0.0588], ["Co", "4c", 0.1271, 0.25, 0.3774], ["Sn", "4c", 0.3123, 0.25, 0.4996], ["Sn", "4c", 0.4923, 0.25, 0.8187]], "relaxed_in": "r²SCAN", "starting_structure": "a calculated one from the Alexandria database"}, "values": {"filled_shells": {"Y 4d": {"electrons_per_atom": 2.0, "centre_eV": -1.9, "lower_mark_eV": -5.7, "upper_mark_eV": -0.5}, "Co 3d": {"electrons_per_atom": 7.8, "centre_eV": -2.01, "lower_mark_eV": -3.2, "upper_mark_eV": -0.7}, "Sn 5s": {"electrons_per_atom": 1.3, "centre_eV": -7.68, "lower_mark_eV": -8.4, "upper_mark_eV": -5.6}, "Sn 5p": {"electrons_per_atom": 3.3, "centre_eV": -2.25, "lower_mark_eV": -3.9, "upper_mark_eV": -0.8}}, "states_at_the_fermi_level_per_eV_per_atom": 0.53, "mean_states_per_eV_per_atom_in_ranges_from_the_fermi_level": {"−1.5 to 0 eV": 0.87, "−0.3 to 0 eV": 0.4, "0 to 0.3 eV": 0.57, "0 to 1.5 eV": 0.73}, "shares_at_the_fermi_level_percent": {"Y 4d": 58, "Co 3d": 21, "Sn 5p": 12, "the rest": 9}, "states_at_the_fermi_level_per_eV_per_atom_of_its_element": {"Y 4d": 0.61, "Co 3d": 0.67, "Sn 5s": 0.007, "Sn 5p": 0.18}}, "ground_state": {"method": "r²SCAN", "program": "our DFT code", "energy_above_hull_meV_per_atom": 71, "magnetic_order": "ferrimagnetic"}, "notes_on_the_results": {"notes": ["Within 1.5 eV of the Fermi level the density of states, per eV and atom and averaged over about 0.1 eV, is highest (1.32) at −1.40 eV. Within 1.5 eV of the Fermi level it is lowest (0.35) at −0.20 eV."]}, "run_times": {"this_property": ["Our DFT code, r²SCAN single point with density of states (24 atoms, 72 k-points, 540-point k-mesh for the density of states, spin-polarised): 4.4 min on 16 vCPUs (AMD EPYC)."]}}